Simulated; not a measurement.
{"formula": "BaCaSiS4", "space_group": "P2_1/m", "property": "spin–orbit splittings at the band edges", "method": {"name": "r²SCAN with spin–orbit coupling", "program": "dft", "known_error": "In our tests on 11 semiconductors with no atom heavier than tellurium, r²SCAN's split-off energies were typically 5% under the measured ones (in Carrier and Wei, arXiv:cond-mat/0403409), while its gaps are usually too narrow, and its spin splittings have had only one test against measurement (Sakano et al., arXiv:1205.3005)."}, "notes": ["The bands, and so the gap, were made self-consistent with spin–orbit coupling, with no atom moved.", "The crystal has an inversion, which with time reversal keeps every level twofold, so no band's spins are split.", "Coordinates of k are in the reciprocal axes of the conventional cell.", "The remaining notes are on the crystal's structure and ground state.", "The gap in r²SCAN+rVV10 is typically 20 to 30% too narrow, by our tests."], "structure": {"cell": {"a": 6.485, "b": 6.642, "c": 8.358, "beta": 108.11}, "sites": [["Ba", "2e", 0.2291, 0.25, 0.43], ["Ca", "2e", 0.2722, 0.25, 0.9484], ["Si", "2e", 0.7169, 0.25, 0.8149], ["S", "2e", 0.9057, 0.25, 0.6468], ["S", "2e", 0.909, 0.25, 0.0683], ["S", "4f", 0.4973, 0.5001, 0.2345]], "relaxed_in": "r²SCAN+rVV10", "starting_structure": "a calculated one from the Alexandria database"}, "values": {"r²SCAN_gap_without_the_coupling_eV": 3.03, "r²SCAN_gap_with_the_coupling_eV": 3.03, "valence_top_at": "Γ", "conduction_bottom_at": "zone-boundary point k = (0.5, 0, 0)", "valence_spin_splitting_meV": 0, "valence_spin_splitting_coefficient_α_eV_Å": 0, "conduction_spin_splitting_meV": 0, "conduction_spin_splitting_coefficient_α_eV_Å": 0}, "ground_state": {"method": "r²SCAN+rVV10", "program": "dft", "energy_above_hull_meV_per_atom": 0, "magnetic_order": "none"}, "notes_on_the_results": {"notes": ["Without the coupling, neither edge is a threefold level that lies clear of the other bands, so no split-off energy is given."]}, "run_times": {"this_property": ["r²SCAN single point (14 atoms, 30 k-points): 15 s on 4 vCPUs (AMD EPYC).", "r²SCAN single point (14 atoms, 120 k-points): 11 s on 16 vCPUs (AMD EPYC).", "r²SCAN single point with band energies (14 atoms, 30 k-points, bands at 76 k-points): 10 s on 16 vCPUs (AMD EPYC).", "r²SCAN single point with band energies (14 atoms, 30 k-points, bands at 21 k-points): 15 s on 4 vCPUs (AMD EPYC).", "r²SCAN+SOC single point with band energies (14 atoms, 30 k-points, with a search for the band edges over many further k-points): 15 s on 16 vCPUs (AMD EPYC).", "Together these used 12 vCPU-minutes."]}}